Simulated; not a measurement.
{"formula": "Y3Au4Zn4", "space_group": "Immm", "property": "optical response and colour of a metal", "method": {"name": "r²SCAN", "program": "dft", "known_error": "In our tests on 21 metals, its reflectance near 633 nm missed the measured one by 4 percentage points in the median, but by 19 to 28 in copper, TiN and AuAl₂, and in an earlier test by 38 in VN."}, "notes": ["The spectrum is that of independent particles, without local fields or spin–orbit coupling. The free electrons' damping isn't calculated, but taken as 0.1 eV. The transitions between bands are smeared by 0.1 eV, and their lifetimes, which would smooth peaks and dips, are left out.", "A reflectance is a flat surface's at normal incidence, and the colour is that of its mirror reflection in daylight. They and ε are means over polarisations. The film is free-standing and has that mean ε, and the sunlight is AM1.5G. The sphere is far smaller than the wavelength, and a value for a range is a mean over photon energy.", "r²SCAN puts the filled d bands of Au too high, so any transitions from them begin too low, in a true metal by some tenths of an eV.", "The lowest plasmon is taken as the first energy at which ε₁ rises through zero with an ε₂ under 2, or under 5 if that zero is sharp. The strongest peak of energy loss can lie far higher. Over 8 eV ε₁ often grazes zero, so the plasmon can be many eV wide, and another zero could have counted. Its energy hasn't been tested against measurement."], "values": {"unscreened_plasma_energy_of_free_electrons_eV": 4.86, "least_unscreened_plasma_energy_over_polarisations_eV": 3.79, "polarisation_of_plasmon_and_onset": "along b", "lowest_plasmon_eV": 12.55, "interband_onset_eV": null, "reflectance_percent": {"450 nm": 49, "550 nm": 62, "633 nm": 68, "650 nm": 68}, "permittivity_at_633_nm": {"ε1": -10, "ε2": 11}, "interband_ε2": {"0.5 eV": 107, "0.75 eV": 55, "1 eV": 31, "1.25 eV": 23, "1.5 eV": 19, "2 eV": 10, "3 eV": 5.9, "5 eV": 7.2}, "plasmonic_quality_−ε1/ε2_at_633_nm": 0.94, "colour_CIELAB": {"L*": 83, "a*": 1, "b*": 12, "C*": 12}, "sunlight_absorbed_by_an_opaque_piece_percent": 31, "daylight_through_a_10_nm_film_percent": 40, "width_of_hyperbolic_range_eV": 0.0, "absorption_of_a_small_sphere_in_water_um2_per_um3": {"400 to 700 nm": 30, "700 to 1350 nm": 4.3}, "mean_interband_ε2_from_800_to_2500_nm": 41}, "structure": {"cell": {"a": 3.622, "b": 4.402, "c": 27.653}, "sites": [["Y", "2a", 0, 0, 0], ["Y", "4j", 0.5, 0, 0.3557], ["Au", "4i", 0, 0, 0.4497], ["Au", "4j", 0.5, 0, 0.1884], ["Zn", "4i", 0, 0, 0.2576], ["Zn", "4j", 0.5, 0, 0.0957]], "relaxed_in": "r²SCAN", "starting_structure": "a calculated one from the Alexandria database"}, "ground_state": {"method": "r²SCAN", "program": "dft", "energy_above_hull_meV_per_atom": 19, "magnetic_order": "none"}, "notes_on_the_results": {"notes": ["The free electrons' plasma energy is 4.86 eV (5.3 along a, 5.4 along b and 3.8 along c). The plasmon is given for light polarised along b, where the crystal conducts best. That polarisation's ε₁ first rises through zero at 3.46 eV, but with an ε₂ of 5.8 that is too damped to count as a plasmon. The lowest zero that is sharp, or has little loss, is the plasmon at 12.55 eV. By axis, the lowest plasmons are: none under 8 eV (a zero at 4.42 eV is too damped) along a, none under 8 eV (a zero at 3.46 eV is too damped) along b and 2.90 eV along c.", "Up to 8 eV, the mean ε₂ of the transitions between bands has a local peak of 7.6 at 3.7 eV. For light polarised along b, the ε₂ of the transitions between bands is already over 1 at 0.3 eV, the lowest energy that is looked at, so no onset is given. A clear window, in which it stays under 1 just above the plasmon, is looked for only where the plasmon lies under 5 eV.", "At 633 nm, by axis, ε is −7.5 + 12i along a, −10 + 11i along b and −13 + 10i along c. Depending on the polarisation, it reflects 61% along a, 68% along b and 74% along c, a contrast of 12 points by the unrounded values.", "Between 0.5 and 5 eV, a small sphere of it in water absorbs with its most prominent peak at 2.74 eV, where its cross-section for each volume is 49 μm² per μm³ and ε is −2.4 + 3.9i for the polarisation that absorbs most. The sphere's plasmon needs ε₁ near −3.5 and a small ε₂.", "From 2.90 eV to 3.79 eV, ε₁ is negative for one polarisation and positive for another, and that is the widest of several such stretches. But to count as hyperbolic it has to be larger in size than ε₂ in both, and no such range is 0.05 eV wide. Within that stretch it comes nearest at 3.12 eV, where ε is −1.2 + 7.7i along a, −2.4 + 5.5i along b and 2.5 + 6.0i along c."]}, "run_times": {"this_property": ["r²SCAN single point with independent-particle optics (11 atoms, 288 k-points, 164 bands, k·p interpolation between the k-points): 3.0 min on 4 vCPUs (AMD EPYC)."]}}